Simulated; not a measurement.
{"formula": "K2NaPu3O12", "space_group": "R-3m", "property": "relaxed structure and formation energy", "method": {"name": "r²SCAN+U (U = 1 eV on Pu)", "program": "dft", "known_error": "On 18 oxides and halides of Np and Pu in our tests, each left out of the fit of its elements' energies, it missed measured formation enthalpies by 0.04 eV per atom on average, but, partly against estimated enthalpies, it put some halides 0.05 to 0.27 too low."}, "notes": ["A learned potential took the relaxation's first steps, and DFT finished it. No distortion of lower symmetry was looked for, except any that an order of spins or orbitals brings, so the crystal may be unstable against one.", "The values with spin–orbit coupling rest on a further run, with no atom moved and the spins started along c. All the others leave it out.", "The hull is built from a list of measured and predicted phases of these elements, in the same method. Most of those were relaxed by a learned potential and then loosely by DFT, which in a few left the potential's cell as it was.", "The energies of the metals with a U, and of O₂, F₂ and Cl₂, each have a shift that is fitted to measured formation enthalpies.", "The density takes Pu's mass number as 244.", "A label such as O1 counts that element's sites, in the structure's order.", "The formation energy is relative to bcc K, bcc Na, Pu's fitted energy and O₂'s fitted energy.", "Our list of phases has no other structure of this formula, so none was compared.", "The moments on plutonium are the spins alone, without the orbital moment, which opposes the spin and is usually as large or larger. The real moments on plutonium, and their order, may be quite different, or they may vanish.", "Plutonium has no stable isotope, so this crystal is radioactive.", "The formation energy isn't corrected for spin–orbit coupling.", "In our tests on NpO₂ and PuO₂, the gap in r²SCAN+U was 0.9 to 1.4 eV too narrow (against the measured gaps in McCleskey et al., J. Appl. Phys. 113, 013515, 2013).", "With spin–orbit coupling a gap in r²SCAN+U is usually too narrow, so it needn't be nearer the real one than the gap without.", "r²SCAN+U can choose the wrong magnetic order, or give one to a crystal that really has none."], "caution": "Some of these results are doubtful; see the notes after them.", "values": {"formation_energy_eV_per_atom": -2.263, "energy_above_hull_meV_per_atom": 104, "band_gap_eV": 1.33, "gap_is_direct": false, "least_direct_gap_eV": 1.41, "density_g_per_cm3": 5.83, "volume_Å3_per_atom": 16.23, "magnetic_order": "ferrimagnetic", "kind_of_order_is_decided_in_this_method": false, "net_moment_μB_per_formula_unit": 1.0, "band_gap_with_spin_orbit_eV": 0.91, "dimensions_of_bonding": 3, "is_polar": false, "nearest_neighbours_Å": {"Pu–O": 1.79, "K–O": 2.71, "Na–O": 2.86}, "neighbours": {"K": "9 O (3 at 2.71, 3 at 3.08 and 3 at 3.51 Å) and 1 K at 3.43 Å [6 more O at 3.97 Å]", "Na": "12 O (6 at 2.86 and 6 at 2.89 Å) [distorted NaO₁₂ icosahedron]", "Pu": "6 O (2 at 1.79 and 4 at 2.11 Å, the nearest two 180° apart) [PuO₆ octahedron, uneven bonds]", "O1": "2 Pu at 2.11 Å (138° apart), 1 Na at 2.89 Å and 2 K at 3.08 and 3.51 Å", "O2": "1 Pu at 1.79 Å, 1 K at 2.71 Å and 1 Na at 2.86 Å"}, "shortest_distances_of_other_pairs_Å": {"Na–Pu": 3.54, "Pu–Pu": 3.94}, "lowest_mixture_of_other_formulas": [{"formula": "K2Pu2O7", "space_group": "P-1", "share_of_atoms": 0.611, "formation_energy_eV_per_atom": -2.598, "structure_is_by_analogy": true}, {"formula": "Na2Pu2O7", "space_group": "P2_1/m", "share_of_atoms": 0.306, "formation_energy_eV_per_atom": -2.553, "structure_is_by_analogy": true}, {"formula": "O2", "share_of_atoms": 0.083}], "energy_above_that_mixture_meV_per_atom": 104}, "structure": {"cell": {"a": 7.889, "c": 16.263}, "sites": [["K", "6c", 0, 0, 0.3945], ["Na", "3a", 0, 0, 0], ["Pu", "9d", 0.5, 0, 0.5], ["O", "18h", 0.129, 0.871, 0.1411], ["O", "18h", 0.1364, 0.8636, 0.7265]], "relaxed_in": "r²SCAN+U (U = 1 eV on Pu)", "before_relaxation": {"source": "a calculated one from the Alexandria database", "space_group": "R-3m", "cell": {"a": 7.999, "c": 16.932}, "sites": [["K", "6c", 0, 0, 0.3847], ["Na", "3a", 0, 0, 0], ["Pu", "9d", 0.5, 0, 0.5], ["O", "18h", 0.1276, 0.8724, 0.1522], ["O", "18h", 0.1493, 0.8507, 0.7258]]}}, "notes_on_the_results": {"notes": ["Through its 12 O, Na shares faces with 6 Pu. Through its 6 O, Pu shares faces with 2 Na, and corners with 4 Pu (Pu–O–Pu 138°). That count leaves out K.", "The magnetic order is undecided, since the lowest states are too close to rank with confidence.", "Occupations of the f shells' natural orbitals, out of 1 for each spin, with U = 1 eV on Pu: Pu, majority 0.99, 0.66, 0.41, 0.39, 0.28, 0.26, 0.17 and minority 0.60, 0.29 × 2, 0.22, 0.21, 0.16, 0.00. These 5f orbitals are found without spin–orbit coupling, which would mix them, so the real states are combinations of them.", "The electrons with a U may settle in several states, and this is the lowest that a search found in this cell.", "The band gap runs from the top of the valence bands at the zone-boundary point k = (0, 0, 1.5) in the minority spin to the bottom of the conduction bands at Γ in the other. The least direct gap within one spin lies at the zone-boundary point k = (0, 0, 1.5). Here k is in the reciprocal axes of the conventional cell."]}, "run_times": {"relaxation_and_ground_state": ["The learned potential PET-OMat, first guess at the structure, which DFT may not use (18 atoms): 11 s on 4 vCPUs (Intel Xeon).", "r²SCAN+U single point, 9 runs: from 24 s (18 atoms, 3×3×3 k-mesh, light settings) to 78 s (18 atoms, 3×3×3 k-mesh, spin-polarised, light settings) on 4 vCPUs (Intel Xeon), summing to 7.9 min.", "r²SCAN+U single point, 7 runs (spin-polarised): from 24 s (18 atoms, 50 k-points) to 2.0 min (36 atoms, 98 k-points) on 16 vCPUs (Intel Xeon), summing to 6.3 min.", "r²SCAN+U search for the lowest filling of the orbitals, 2 runs (18 atoms, 2×2×2 k-mesh, spin-polarised, light settings): 35 to 77 s each on 4 vCPUs (Intel Xeon).", "r²SCAN+U relaxation (18 atoms, 50 k-points, spin-polarised, 9 steps): 90 s on 16 vCPUs (Intel Xeon).", "r²SCAN+U single point with band energies, 3 runs (18 atoms, spin-polarised): from 26 s (3×3×3 k-mesh, bands at 16 k-points) to 1.9 min (196 k-points, bands at 25 k-points) on 16 vCPUs (Intel Xeon), summing to 3.8 min.", "r²SCAN+U+SOC single point with band energies, 2 runs (18 atoms, 3×3×3 k-mesh): 2.1 min (bands at 16 k-points) and 11 min (with a search for the band edges over many further k-points) on 16 vCPUs (Intel Xeon).", "Together these used 7.1 vCPU-hours."]}}